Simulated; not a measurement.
{"formula": "Ag2In2GeS6", "space_group": "Cc", "property": "electronic permittivity and Born charges", "method": {"name": "HSE06 perturbation theory, with the ions held, on the structure from r²SCAN", "program": "dft", "known_error": "In our tests of HSE06 on 19 crystals without moments, the electronic permittivity was typically 2% from the measured one, and at worst 35% too low."}, "notes": ["The indices and the reflectance, at normal incidence, hold well below the gap and above the vibrations, and the polarisability is by Clausius and Mossotti's relation. A single permittivity is a mean over directions, and the single index and the reflectance follow from the mean electronic permittivity. The principal indices are listed lowest first, and the birefringence is their spread.", "Tensors have x along a and y in the plane of a and b, and a Born tensor is that of the atom at its site's listed position, with a row for each direction of the field. An element's sites are numbered in the structure's order.", "The structure's stability wasn't tested in HSE06.", "The remaining notes are on the crystal's structure and ground state.", "r²SCAN puts Cu's and Ag's filled d levels too high, so such a compound's gap is typically 0.6 to 1.1 eV too narrow, and can close."], "caution": "Some of these results are doubtful; see the notes after them.", "values": {"electronic_permittivity": 5.61, "refractive_index": 2.37, "principal_refractive_indices": [2.325, 2.378, 2.4], "birefringence": 0.076, "reflectance_below_the_gap": 0.165, "electronic_polarisability_Å3_per_formula_unit": 37.6, "electronic_permittivity_tensor": [[5.69, 0, -0.05], [0, 5.4, 0], [-0.05, 0, 5.73]], "born_charges_e": [{"site": "Ag1", "mean": 1.21, "tensor": [[1.19, -0.02, 0.05], [-0.14, 1.33, -0.02], [0.03, 0.06, 1.12]]}, {"site": "Ag2", "mean": 1.18, "tensor": [[1.19, -0.15, 0.07], [-0.19, 1.2, -0.01], [0.09, -0.14, 1.16]]}, {"site": "In1", "mean": 2.86, "tensor": [[3.1, -0.27, -0.1], [-0.3, 2.35, -0.26], [-0.22, -0.02, 3.12]]}, {"site": "In2", "mean": 2.86, "tensor": [[2.93, -0.06, -0.3], [0.19, 2.45, -0.08], [-0.32, -0.15, 3.19]]}, {"site": "Ge", "mean": 2.78, "tensor": [[2.7, -0.63, -0.31], [-0.34, 2.74, 0.09], [0.07, -0.55, 2.89]]}, {"site": "S1", "mean": -1.81, "tensor": [[-2.0, 0.32, 0.34], [0.29, -1.51, 0.29], [0.33, 0.22, -1.91]]}, {"site": "S2", "mean": -1.83, "tensor": [[-1.33, 0.02, 0.06], [0.08, -2.0, -0.42], [-0.07, -0.54, -2.15]]}, {"site": "S3", "mean": -1.8, "tensor": [[-1.78, 0.37, 0.3], [0.34, -1.2, -0.16], [0.24, -0.17, -2.42]]}, {"site": "S4", "mean": -1.79, "tensor": [[-2.28, 0.46, 0.3], [0.51, -1.94, -0.12], [0.24, -0.09, -1.15]]}, {"site": "S5", "mean": -1.84, "tensor": [[-1.57, -0.1, -0.08], [-0.06, -1.66, -0.16], [-0.11, -0.06, -2.29]]}, {"site": "S6", "mean": -1.83, "tensor": [[-2.15, 0.62, -0.33], [0.5, -1.76, -0.06], [-0.28, -0.18, -1.57]]}]}, "structure": {"cell": {"a": 12.338, "b": 7.255, "c": 12.313, "beta": 109.51}, "sites": [["Ag", "4a", 0, 0.0888, 0], ["Ag", "4a", 0.1991, 0.2845, 0.6499], ["In", "4a", 0.0192, 0.4062, 0.3017], ["In", "4a", 0.3398, 0.0652, 0.9984], ["Ge", "4a", 0.2724, 0.235, 0.2431], ["S", "4a", 0.0085, 0.2613, 0.4812], ["S", "4a", 0.1985, 0.0065, 0.8007], ["S", "4a", 0.2005, 0.2579, 0.0542], ["S", "4a", 0.2207, 0.4841, 0.3175], ["S", "4a", 0.3929, 0.2243, 0.6142], ["S", "4a", 0.4608, 0.2405, 0.2961]], "relaxed_in": "r²SCAN", "starting_structure": "a calculated one from the Materials Project"}, "ground_state": {"method": "r²SCAN", "program": "dft", "energy_above_hull_meV_per_atom": 0, "magnetic_order": "none"}, "notes_on_the_results": {"notes": ["Those differ slightly, which adds to the error of any difference between the runs, and can by itself fail a check.", "The field's k-mesh was a little too coarse. So HSE06's response is corrected by two thirds of the change that r²SCAN shows from that mesh to a converged one, since HSE06's electronic permittivity changed by about that share in our tests. Uncorrected, the mean electronic permittivity is 5.52.", "Where the gap without exact exchange is narrow or closed, as it is here, HSE06's electronic permittivity can be far off.", "The remaining notes are on the crystal's structure and ground state.", "Learned potentials relaxed some other structures of this formula and put them higher, and DFT didn't calculate them, so one may still be lower."]}, "run_times": {"this_property": ["HSE06 single point (22 atoms, 18 k-points): 44 s on 16 vCPUs (AMD EPYC).", "HSE06 DFPT permittivity and Born charges with their ground state (22 atoms, 18 k-points): 21 min on 32 vCPUs (AMD EPYC).", "r²SCAN DFPT permittivity and Born charges with their ground state (22 atoms, 18 k-points): 3.3 min on 16 vCPUs (AMD EPYC).", "r²SCAN DFPT permittivity and Born charges with their ground state (22 atoms, 63 k-points, further k-points of its own for the field's response): 2.4 min on 16 vCPUs (AMD EPYC).", "Together these used 13 vCPU-hours."]}}